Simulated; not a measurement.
{"formula": "Sc2MoCr", "space_group": "P4mm", "property": "relaxed structure and formation energy", "method": {"name": "r²SCAN", "program": "dft", "known_error": "On magnetic metals in our tests, it missed measured formation enthalpies by 0.08 eV per atom and volumes by 2% on average. Its competing phases and elements may have used any of our builds. Put on one zero, their energies agreed within 0.13 meV per atom in nine of ten, but about one magnetic run in fifty ended in another state."}, "notes": ["A learned potential took the relaxation's first steps, and DFT finished it. No distortion of lower symmetry was looked for, except any that an order of spins or orbitals brings, so the crystal may be unstable against one.", "The hull is built from a list of measured and predicted phases of these elements, in the same method. Most of those were relaxed by a learned potential and then loosely by DFT, which in a few left the potential's cell as it was.", "In our tests the cohesive energies of 22 transition metals missed by 0.4 eV per atom on average, and a compound carries its elements' errors in proportion.", "The states at the Fermi level are averaged over about 0.1 eV.", "A label such as Sc1 counts that element's sites, in the structure's order.", "Our list of phases has no other structure of this formula, so none was compared.", "r²SCAN puts the magnetic metals Cr, Fe and Co too low in energy beside many of their compounds, so one that has been made can seem unstable, most of all where that element is among its competing phases. In our tests, the formation energies of CoSb, Co₂P, Zr₂Co, HfCo₂, FeGe, FeSi and Cr₃Si lay about 0.1 to 0.2 eV per atom above measured ones, but those of Pt's alloys with Cr or Fe (CrPt₃, FePt, FePt₃ and Fe₃Pt) lay about as far below.", "r²SCAN can give a metal moments that are too large, or that the real one lacks, and can choose the wrong order."], "structure": {"cell": {"a": 3.149, "c": 7.541}, "sites": [["Sc", "1a", 0, 0, 0], ["Sc", "1b", 0.5, 0.5, 0.3527], ["Mo", "1a", 0, 0, 0.5955], ["Cr", "1b", 0.5, 0.5, 0.7652]], "relaxed_in": "r²SCAN", "before_relaxation": {"source": "a calculated one from the Alexandria database", "space_group": "P4mm", "cell": {"a": 3.126, "c": 7.562}, "sites": [["Sc", "1a", 0, 0, 0], ["Sc", "1b", 0.5, 0.5, 0.3544], ["Mo", "1a", 0, 0, 0.5981], ["Cr", "1b", 0.5, 0.5, 0.7696]]}}, "values": {"formation_energy_eV_per_atom": 0.184, "energy_above_hull_meV_per_atom": 184, "cohesive_energy_eV_per_atom": 4.11, "band_gap_eV": 0.0, "states_at_fermi_level_per_eV_per_atom": 0.84, "unenhanced_sommerfeld_coefficient_mJ_per_K2_per_mol_of_atoms": 1.98, "density_g_per_cm3": 5.28, "volume_Å3_per_atom": 18.7, "magnetic_order": "antiferromagnetic", "kind_of_order_is_decided_in_this_method": true, "net_moment_μB_per_formula_unit": 0.0, "dimensions_of_bonding": 3, "is_polar": true, "nearest_neighbours_Å": {"Mo–Cr": 2.57, "Sc–Cr": 2.84, "Sc–Mo": 2.88}, "neighbours": {"Sc1": "4 Cr at 2.84 Å, 1 Mo at 3.05 Å and 8 Sc (4 at 3.15 and 4 at 3.47 Å)", "Sc2": "4 Mo at 2.88 Å, 1 Cr at 3.11 Å and 8 Sc (4 at 3.15 and 4 at 3.47 Å)", "Mo": "4 Cr at 2.57 Å, 5 Sc (4 at 2.88 and 1 at 3.05 Å) and 4 Mo at 3.15 Å", "Cr": "4 Mo at 2.57 Å and 5 Sc (4 at 2.84 and 1 at 3.11 Å)"}, "shortest_distances_of_other_pairs_Å": {"Cr–Cr": 3.15}, "lowest_mixture_of_other_formulas": [{"formula": "Sc", "share_of_atoms": 0.5}, {"formula": "Cr", "share_of_atoms": 0.25}, {"formula": "Mo", "share_of_atoms": 0.25}], "energy_above_that_mixture_meV_per_atom": 184}, "notes_on_the_results": {"notes": ["The formation energy is relative to hcp Sc (ferromagnetic in r²SCAN, unlike the real metal; the moments lower that metal by about 40 meV per Sc atom), bcc Mo and antiferromagnetic bcc Cr."]}, "run_times": {"relaxation_and_ground_state": ["The learned potential PET-OMat, first guess at the structure, which DFT may not use (4 atoms): 11 s on 4 vCPUs (Intel Xeon).", "r²SCAN single point, 3 runs (spin-polarised): from 23 s (4 atoms, 128 k-points) to 2.3 min (8 atoms, 294 k-points, light settings) on 4 vCPUs (Intel Xeon), summing to 4.3 min.", "r²SCAN relaxation (4 atoms, 576 k-points, spin-polarised, 7 steps): 62 s on 4 vCPUs (Intel Xeon).", "r²SCAN relaxation, 4 runs (spin-polarised): from 25 s (8 atoms, 256 k-points, 7 steps) to 68 s (8 atoms, 1,350 k-points, 4 steps) on 16 vCPUs (Intel Xeon), summing to 3.1 min.", "r²SCAN single point, 13 runs: from 10 s (4 atoms, 588 k-points, light settings) to 90 s (8 atoms, 288 k-points, spin-polarised, light settings) on 4 vCPUs (Intel Xeon), summing to 9.4 min.", "r²SCAN single point, 4 runs (spin-polarised): from 19 s (8 atoms, 300 k-points, light settings) to 48 s (16 atoms, 150 k-points, light settings) on 16 vCPUs (Intel Xeon), summing to 2.0 min.", "r²SCAN single point with band energies (8 atoms, 576 k-points, bands at 162 k-points, spin-polarised): 38 s on 16 vCPUs (Intel Xeon).", "Together these used 2.5 vCPU-hours."]}}